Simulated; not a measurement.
{"formula": "SnNbS2", "space_group": "P-6m2", "property": "relaxed structure and formation energy", "method": {"name": "r²SCAN", "program": "dft", "known_error": "On compounds other than oxides and halides in our tests, it missed measured formation enthalpies by 0.06 eV per atom and volumes by 1.6% on average. Its competing phases and elements may have used any of our builds. Put on one zero, their energies agreed within 0.13 meV per atom in nine of ten, but about one magnetic run in fifty ended in another state."}, "notes": ["A learned potential took the relaxation's first steps, and DFT finished it. No distortion of lower symmetry was looked for, except any that an order of spins or orbitals brings, so the crystal may be unstable against one.", "The values with spin–orbit coupling rest on a further run, with no atom moved. All the others leave it out.", "The hull is built from a list of measured and predicted phases of these elements, in the same method. Most of those were relaxed by a learned potential and then loosely by DFT, which in a few left the potential's cell as it was.", "In our tests the cohesive energies of 22 transition metals missed by 0.4 eV per atom on average, and a compound carries its elements' errors in proportion.", "The states at the Fermi level are averaged over about 0.1 eV.", "The formation energy is relative to grey Sn, bcc Nb and orthorhombic S₈."], "values": {"formation_energy_eV_per_atom": -0.879, "energy_above_hull_meV_per_atom": 106, "cohesive_energy_eV_per_atom": 4.78, "band_gap_eV": 0.0, "states_at_fermi_level_per_eV_per_atom": 0.25, "unenhanced_sommerfeld_coefficient_mJ_per_K2_per_mol_of_atoms": 0.6, "density_g_per_cm3": 5.64, "volume_Å3_per_atom": 20.29, "magnetic_order": "none", "formation_energy_with_spin_orbit_eV_per_atom": -0.876, "band_gap_with_spin_orbit_eV": 0.0, "states_at_fermi_level_with_spin_orbit_per_eV_per_atom": 0.26, "dimensions_of_bonding": 3, "is_polar": false, "nearest_neighbours_Å": {"Nb–S": 2.48, "Sn–S": 3.25}, "neighbours": {"Sn": "6 S at 3.25 Å and 6 Sn at 3.35 Å", "Nb": "6 S at 2.48 Å and 6 Nb at 3.35 Å [NbS₆ trigonal prism]", "S": "3 Nb at 2.48 Å and 3 Sn at 3.25 Å"}, "lowest_mixture_of_other_formulas": [{"formula": "SnNb3S6", "space_group": "P6_322", "share_of_atoms": 0.833, "formation_energy_eV_per_atom": -1.182, "structure_is_from": "the Materials Project"}, {"formula": "Sn", "share_of_atoms": 0.167}], "energy_above_that_mixture_meV_per_atom": 106}, "measured": ["Measured on NbSnS2 (P63/mmc): density 5.51 g/cm³ (X-ray density, X-ray powder diffraction).", "Measured on NbSnS2 (P63/mmc): volume 20.78 Å³/atom (diffraction)."], "structure": {"cell": {"a": 3.352, "c": 8.339}, "sites": [["Sn", "1a", 0, 0, 0], ["Nb", "1b", 0, 0, 0.5], ["S", "2h", "1/3", "2/3", 0.3133]], "relaxed_in": "r²SCAN", "before_relaxation": {"source": "a calculated one from the Alexandria database", "space_group": "P-6m2", "cell": {"a": 3.373, "c": 8.249}, "sites": [["Sn", "1a", 0, 0, 0], ["Nb", "1b", 0, 0, 0.5], ["S", "2h", "1/3", "2/3", 0.3102]]}}, "notes_on_the_results": {"notes": ["Through its 6 S, Sn shares faces with 2 Nb, edges with 6 Sn, and corners with 12 Nb. Through its 6 S, Nb shares faces with 2 Sn, edges with 6 Nb, and corners with 12 Sn.", "Another structure of this formula, a measured one (COD 1524323) in space group P6_3/mmc, lies 106 meV per atom below the crystal. That structure has a formation energy of −0.985 eV per atom and 21.1 Å³ per atom, and is listed with 8 atoms in its primitive cell. On its own mesh of k-points, that structure's gap is zero in r²SCAN.", "No lower state came from starting with parallel spins. The first, coarse run had moments, which died in the relaxation."]}, "run_times": {"relaxation_and_ground_state": ["The learned potential PET-MAD, first guess at the structure, which DFT may not use (4 atoms): 13 s on 4 vCPUs (Intel Xeon).", "r²SCAN single point, 4 runs (4 atoms): from 7 s (147 k-points, spin-polarised) to 13 s (605 k-points, spin-polarised, light settings) on 4 vCPUs (Intel Xeon), summing to 41 s.", "r²SCAN relaxation, 2 runs (4 atoms, 605 k-points, spin-polarised, 6 steps): 28 to 29 s each on 4 vCPUs (Intel Xeon).", "r²SCAN relaxation (4 atoms, 3,200 k-points, 5 steps): 10 s on 16 vCPUs (Intel Xeon).", "r²SCAN single point with band energies (4 atoms, 720 k-points, bands at 228 k-points): 16 s on 4 vCPUs (Intel Xeon).", "r²SCAN single point with density of states (4 atoms, 2,023 k-points): 24 s on 4 vCPUs (Intel Xeon).", "r²SCAN+SOC single point with density of states (4 atoms, 2,023 k-points): 19 s on 16 vCPUs (Intel Xeon).", "Together these used 18 vCPU-minutes."]}}